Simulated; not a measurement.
{"formula": "Bi1.958La0.042S3", "space_group": "Pnma", "property": "random alloy", "of": {"alloy": "(Bi1-xLax)2S3", "x": 0.021}, "method": {"name": "r²SCAN+rVV10 on a special quasirandom cell of 120 atoms, at 0 K and without the entropy of mixing; the gap is HSE06's without spin–orbit coupling, self-consistent on one k-point, plus what a dense mesh adds in the end members, and with degenerate band edges averaged", "program": "The DFT code, and icet 4.0 for the arrangement", "known_error": "In our tests on 56 compounds of Tl, Pb or Bi, HSE06 without spin–orbit coupling missed the measured gap by 0.5 eV on average, and was usually too wide."}, "notes": ["A point with no name holds a band edge of an end member, and in the alloy may lie on a valley's slope.", "In our tests two codes' mixing energies differed by up to 1.3 meV per atom, which here would be 0.16 eV in the interaction parameter.", "The cell holds a single La atom, so it shows an isolated impurity and no clusters.", "La could take 2 kinds of site, and which it prefers wasn't sought.", "Our list of phases has no other structure of this formula, so none was compared.", "Coordinates of k are in the reciprocal axes of the conventional cell."], "values": {"band_gap_eV": 2.01, "band_gap_with_spin_orbit_eV": 1.55, "gap_type": "indirect", "valence_top_at": "near k = (0.33, 0, 0)", "conduction_bottom_at": "Γ", "least_direct_gap_eV": 2.09, "gaps_to_the_conduction_edge_at_other_points_eV": {"near k = (0, 0.26, 0)": 2.19}, "bowing_at_this_x_eV": null, "end_members_gaps_in_this_structure_eV": {"Bi2S3": 1.98}, "mixing_energy_meV_per_atom": 1.0, "interaction_parameter_eV_per_shared_site": 0.123, "formation_energy_eV_per_atom": -0.496, "density_g_per_cm3": 6.77, "volume_Å3_per_atom": 25.08, "volume_above_vegards_law_percent": 0.0}, "structure": {"cell": {"a": 11.334, "b": 3.992, "c": 11.085}, "sites": [[{"Bi": 0.979, "La": 0.021}, "4c", 0.0118, 0.25, 0.1742], [{"Bi": 0.979, "La": 0.021}, "4c", 0.3389, 0.25, 0.9671], ["S", "4c", 0.0494, 0.25, 0.6285], ["S", "4c", 0.2143, 0.25, 0.3068], ["S", "4c", 0.3786, 0.25, 0.5575]], "relaxed_in": "r²SCAN+rVV10", "starting_structure": "one between the relaxed Bi2S3 and La2S3, both begun in the structure of Bi2S3, which is a measured one from the Crystallography Open Database"}, "ground_state": {"method": "r²SCAN+rVV10", "program": "dft", "energy_above_hull_meV_per_atom": 1}, "notes_on_the_results": {"notes": ["The gap with spin–orbit coupling is HSE06's, less the 0.46 eV that the coupling takes from r²SCAN+rVV10's gap in this cell.", "The bowing has no value, since the end members' structures differ too much. Taken as they stand, the gaps would give −1.86 eV.", "That figure is of the gap from near k = (0.33, 0, 0) to Γ, which is 1.98 eV in Bi2S3 and 1.68 in La2S3.", "In the form that it relaxes to, La2S3 has a gap of 1.53 eV.", "La2S3 keeps this space group, but differs much from Bi2S3 in its atoms' places or its cell's shape, and the mixing energy and Vegard's law are taken from that form.", "The structure is the supercell's average, in Bi2S3's symmetry, and the atoms lie up to 0.23 Å from its sites. A learned potential took the relaxation's first steps, and DFT finished it.", "The formation energy is relative to rhombohedral Bi, double hcp La and orthorhombic S₈."]}, "run_times": {"this_property": ["r²SCAN+rVV10 single point, 6 runs (20 atoms): from 42 s (48 k-points) to 2.8 min (12 k-points, spin-polarised) on 4 vCPUs, summing to 9.2 min.", "r²SCAN+rVV10 single point (20 atoms, 84 k-points): 15 s on 16 vCPUs (Intel Xeon).", "r²SCAN+rVV10 relaxation, 6 runs: from 8 s (20 atoms, 12 k-points, 2 steps) to 34 min (120 atoms, 2×2×2 k-mesh, 8 steps) on 16 vCPUs, summing to 40 min.", "r²SCAN+rVV10 single point with band energies, 5 runs: from 17 s (20 atoms, 20 k-points, bands at 59 k-points) to 3.7 min (120 atoms, 1 k-point, bands at 3 k-points) on 16 vCPUs, summing to 5.7 min.", "r²SCAN+rVV10 single point with band energies, 5 runs (20 atoms): from 24 s (6 k-points, bands at 3 k-points) to 62 s (20 k-points, bands at 10 k-points) on 4 vCPUs, summing to 2.9 min.", "r²SCAN+rVV10+SOC single point with band energies, 4 runs (20 atoms): from 79 s (6 k-points, bands at 3 k-points) to 14 min (12 k-points, with a search for the band edges) on 16 vCPUs, summing to 21 min.", "r²SCAN+rVV10+SOC single point with band energies (120 atoms, 1 k-point, bands at 2 k-points): 1.8 h on 32 vCPUs (Intel Xeon).", "The learned potential PET-MAD, first guess at the structure, which DFT may not use (20 atoms): 13 s on 4 vCPUs (AMD EPYC).", "The learned potential PET-MAD, relaxations of the shaken end members, with the choice of their supercell (120 atoms): 49 s on 4 vCPUs (AMD EPYC).", "HSE06 single point with band energies, 2 runs (20 atoms, bands at 3 k-points): 86 s (24 k-points) and 3.8 min (32 k-points) on 32 vCPUs.", "HSE06 single point with band energies, 2 runs (20 atoms, 6 k-points, bands at 3 k-points): 4.5 to 5.8 min each on 16 vCPUs.", "icet and the learned potential PET-MAD, search for a special quasirandom structure, and its relaxation to start DFT from (120 atoms): 80 s on 4 vCPUs (AMD EPYC).", "HSE06 single point with unfolded bands (120 atoms, 1 k-point, bands at 3 k-points): 85 min on 32 vCPUs (Intel Xeon).", "Together these used 126 vCPU-hours.", "Of these, the runs added for a random alloy's supercell used 121 vCPU-hours.", "Its runs, timed or not, include those on its pure end members."]}}